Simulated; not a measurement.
{"formula": "KAgO", "space_group": "I4/mmm", "property": "point defect", "of": {"defect": "interstitial Ag"}, "method": {"name": "HSE06 supercell at one k-point, with the atoms held where r²SCAN left them after a search in PBEsol, and corrected for its size", "program": "VASP 6.6.1, with our DFT code for the band gap and the permittivities, and pydefect 0.10.1 for the correction"}, "notes": ["Charges from +3 to −1 were calculated, in a supercell of 48 atoms whose images lie 10.9 Å apart. There, at one mean-value k-point, away from Γ, VASP relaxed eight defect structures with PBEsol, and then, with r²SCAN, the best at each charge that the defect held. A relaxation stops, often at its first step in the second functional, once it is predicted to gain under 4 meV more in the first or 8 meV in the second, and that gain is counted. One that runs out of steps may have up to 50 meV left. The size correction (after Kumagai and Oba) uses a static permittivity of 5.0 to 6.3 by axis.", "Where Ag has a partly filled d or f shell, its levels are less sure, since its structures and spins come from semilocal functionals, and a hybrid too can misplace such a shell.", "Each charge's spin was chosen at a k-point that splits degenerate levels, and in PBEsol unless another came close there, so a higher one may be the true one. Only its likeliest places were calculated, so a lower one may have been missed. Only the nearest neighbours are listed, so longer bonds may be left out.", "The remaining notes are on the crystal's structure and ground state.", "r²SCAN puts Cu's and Ag's filled d levels too high, so such a compound's gap is typically 0.8 to 1.5 eV too narrow, and can close."], "caution": "Some of these results are doubtful; see the notes after them.", "values": {"host_band_gap_eV": 2.94, "stable_charges": [1, 0, -1], "transition_levels": [{"charges": "+1/0", "above_valence_band_eV": 0.98, "below_conduction_band_eV": 1.96}, {"charges": "0/-1", "above_valence_band_eV": 2.14, "below_conduction_band_eV": 0.8}]}, "structure": {"cell": {"a": 9.837, "c": 5.447}, "sites": [["K", "8i", 0.3213, 0, 0], ["Ag", "8h", 0.3513, 0.3513, 0], ["O", "8j", 0.2049, 0.5, 0]], "relaxed_in": "r²SCAN", "starting_structure": "a measured one from the Crystallography Open Database"}, "ground_state": {"method": "r²SCAN", "program": "our DFT code", "energy_above_hull_meV_per_atom": 0, "magnetic_order": "none"}, "notes_on_the_results": {"notes": ["VASP then ran HSE06 on three of the defect's structures and on the perfect cell, with the atoms held. Those are the states that were stable in r²SCAN or might become so, with any other spin that lay lowest in PBEsol but that neither of the two could hold, and the hybrid hasn't tested any other charge. The valence-band top is the perfect cell's highest level, moved by r²SCAN's step from its k-point to the true top, and the gap of 2.9 eV is HSE06's by our DFT code.", "As the Fermi level rises through the gap, the defect's charge goes from +1 to 0, then −1. (+1/0) lies 0.98 eV above the valence-band top and 1.96 eV below the conduction-band bottom. (0/−1) lies 2.14 eV above the valence-band top and 0.80 eV below the conduction-band bottom.", "Counting from the valence-band top, the study from r²SCAN's energies, in the same gap, has (+1/0) at 1.02 eV; (0/−1) at 2.11 eV.", "At a charge of +1, it has 4 Ag at 2.83 Å and 4 K at 3.38 Å. At a charge of 0, with one unpaired electron and 38% of the atoms' spin on one Ag, it has 4 Ag at 2.88 Å and 4 K at 3.31 Å. At a charge of −1, it has 8 Ag at 3.09 to 3.70 Å, 4 K at 3.23 Å and 4 O at 3.75 Å.", "HSE06 often makes so wide a gap too narrow, by a few tenths of an eV or, in the widest, by over 2 eV, so levels may lie further from one edge or both than is given, and one just inside the true gap may be missed."], "on_the_method": {"known_error": "This sort of defect wasn't checked systematically, but donors' levels deeper than 0.1 eV were 0.3 eV from measured ones on average, and anion vacancies' 0.5 eV."}}, "run_times": {"this_property": ["Our DFT code, r²SCAN single point (12 atoms, 45 k-points): 5 s on 4 vCPUs (Intel Xeon).", "Our DFT code, HSE06 single point with band energies (12 atoms, 45 k-points, bands at 2 k-points): 47 s on 16 vCPUs (Intel Xeon).", "Our DFT code, r²SCAN single point with band energies (12 atoms, 81 k-points, bands at 4 k-points): 7 s on 4 vCPUs (Intel Xeon).", "Our DFT code, r²SCAN DFPT Γ-point phonons, permittivity and Born charges with their ground state (12 atoms, 81 k-points, further k-points of its own for the field's response): 36 s on 16 vCPUs (AMD EPYC).", "pydefect, finite-size charge corrections, 10 runs: 2 to 3 s each on 4 vCPUs (Intel Xeon), summing to 22 s.", "Its runs, timed or not, include those on the perfect crystal, and the semilocal search for the defect's structures."]}}